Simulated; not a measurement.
{"material": "amorphous SiO₂/largely crystalline HfO₂ with an oxide layer of 75% Gd and 25% Zr", "family": "dipole layers between amorphous silica and largely crystalline hafnia", "design": {"dopant": "Zr", "codopant": "Gd", "share": 75}, "added_cations_1e14_per_cm2": {"Gd": 5.44, "Zr": 1.81}, "method": "Learned potentials made this structure. NEP89 quenched the two films, and PET-MAD relaxed them, and then, with every mass set to 25 u, melted the middle of the stack at 5000 K, held it at 3200 K for 4.5 ps, cooled it to 1400 K in 9 ps and then to 100 K, and relaxed it. r²SCAN in VASP at 420 eV (PAW, Γ point, dipole correction) then relaxed it for up to 12 steps, towards 0.12 eV/Å. Atoms tagged 0 stayed where the potentials put them, and those tagged 2 moved as one body. A threshold shift is the vacuum step of a blank, which is the same stack with a layer of HfO₂, less this stack's. The learned potential is poor for open 4f shells, so it melted Y in place of Gd, and only the DFT relaxation tells the two apart. There Gd is trivalent, with its 4f electrons held in the core, so their levels are left out of the gap. Our DFT code has no PAW file of Eu, Gd or Yb with 4f in the core, so VASP calculated these cells. The undoped ones are our DFT code's.", "check_against_measurements": "This method missed its check: for six elements, differences between mean shifts were 0.32 V off, where 0.25 was allowed and predicting no change gives 0.44. That supports a large change's direction, and not its size. The other quantities are unchecked. Measured with Gd alone, in other stacks: about −0.35 V from a cap of unknown dose, though +0.11 V without the gate's silicon overlayer (Caraveo-Frescas et al., Applied Physics Letters, 2012). No measured shift was compared for Zr.", "limits": "There is no silicon channel, gate metal or fixed charge, and the layer was put at the interface by hand. The potentials have no explicit long-range electrostatics. PET-MAD's energies favour large dipoles more than r²SCAN's do, so it probably exaggerates differences between layers. The slab's free faces can set its gap. The melt's height is fixed by an assumed volume for each oxide, which the added thickness mostly repeats.", "note": "This is one small glass. Its step scatters from glass to glass by 0.6 to 1.2 V, depending on the layer, so only the mean of many is a prediction. A state's shares are of its weight inside VASP's PAW spheres, and another division would give other shares.", "zero_of_the_shifts": "The blank only adds HfO₂ to HfO₂, which should shift nothing, yet its vacuum step lies 0.26 ± 0.05 V from that of the stack with no layer, for an unknown cause. So the zero of these shifts is unsure by about that much, and those from the blank were mostly more negative than the measured ones. This layer's mean shift is negative from the blank and positive from the stack with no layer, so the calculation doesn't show which way it moves a threshold.", "threshold_shift_of_all_cells_V": {"mean": -0.244, "standard_error": 0.07, "cells": 128, "mean_from_the_stack_with_no_layer": 0.021}, "r2SCAN": {"vacuum_step_hafnia_less_silica_eV": -0.986, "slab_gap_eV": 4.151, "highest_filled_state_shares": {"O": 0.85, "Si": 0.0, "Hf": 0.0, "Gd": 0.13, "Zr": 0.02}, "lowest_empty_state_shares": {"O": 0.15, "Si": 0.0, "Hf": 0.84, "Gd": 0.01, "Zr": 0.01}, "threshold_shift_V": -1.4, "largest_force_left_eV_per_angstrom": 0.089, "dopants": {"Gd": {"effective_coordination_number": 5.34, "oxygen_bond_angstrom": 2.26, "share_of_its_oxygens_on_Si": 0.44, "share_of_its_oxygens_on_Hf": 0.44}, "Zr": {"effective_coordination_number": 5.41, "oxygen_bond_angstrom": 2.093, "share_of_its_oxygens_on_Si": 0.5, "share_of_its_oxygens_on_Hf": 0.42}}, "Si_O_Si_bridges": 41, "oxygens_on_one_Si": 14, "O_O_bonds": 0}, "structure_from_the_learned_potentials": {"cell_angstrom": [10.5, 10.5, 29.0], "elements": "O Si Si Si O O O Si O O O Si Si O Si O Si Si Si O Si O O Si O O O Si Si O O O O O Si O O Si O O Si O O O O Si O O Si O O O O Si O Si O O O Si Si O O Si O O O O O O O O Hf O O Hf O O O O Hf O O Hf Hf O Hf O O O Hf O Hf O O O O O Hf O Hf O O O Hf O O Hf O O Hf Hf O O Hf O O O O Hf Hf O O O O Hf O Hf O O Hf O O O Hf O O O Hf O Hf O O Hf O Gd Gd O Gd O O Gd O Zr O Gd O O O O O O Gd O Zr", "tags": "111000111110010001101110010110011100010110000011001010110000011100100001212122111212211222111112212121112212111121222211221111222212112222221121111111111111111111111", "positions_angstrom": [[3.54, 2.46, 12.287], [3.697, 3.954, 11.646], [6.523, 7.279, 9.384], [1.159, 3.825, 6.143], [6.919, 7.622, 6.158], [6.469, 1.469, 6.38], [10.11, 4.186, 10.094], [9.22, 3.422, 11.247], [6.792, 3.419, 14.469], [7.191, 10.45, 11.095], [9.242, 7.431, 14.827], [8.874, 3.632, 6.468], [10.361, 4.846, 8.643], [4.819, 4.87, 12.442], [3.841, 4.795, 5.946], [1.033, 4.197, 7.729], [7.846, 0.888, 7.057], [8.179, 0.845, 10.182], [3.271, 9.624, 10.341], [4.77, 3.497, 5.548], [8.187, 6.102, 11.672], [9.792, 0.544, 10.431], [7.371, 5.715, 15.843], [8.081, 8.376, 7.042], [1.217, 0.791, 8.379], [8.274, 4.539, 11.985], [1.856, 8.238, 7.56], [5.204, 8.666, 14.496], [0.563, 10.435, 9.587], [8.982, 2.022, 6.762], [10.392, 9.069, 9.012], [2.375, 4.903, 11.795], [9.68, 6.724, 12.138], [5.863, 8.189, 10.58], [2.26, 1.358, 7.277], [3.602, 4.779, 7.546], [3.718, 9.927, 8.77], [8.95, 6.158, 15.804], [2.317, 4.683, 5.354], [8.129, 2.389, 10.643], [2.832, 2.017, 13.698], [7.567, 8.204, 8.602], [1.594, 2.268, 6.128], [10.159, 4.002, 5.516], [4.715, 6.122, 5.625], [6.066, 3.047, 6.431], [3.822, 1.722, 14.986], [4.488, 10.342, 11.157], [0.318, 7.854, 8.036], [0.245, 6.421, 8.809], [3.109, 8.098, 10.763], [8.157, 9.908, 6.501], [3.684, 9.134, 14.919], [4.162, 3.597, 8.488], [10.232, 2.883, 12.358], [5.877, 9.581, 11.505], [7.372, 3.883, 5.906], [3.384, 2.216, 8.089], [7.768, 0.681, 8.643], [3.17, 9.232, 7.394], [5.41, 7.195, 6.635], [4.095, 3.858, 10.067], [7.461, 6.234, 10.232], [8.952, 7.791, 13.283], [5.585, 6.609, 8.15], [2.811, 0.039, 6.5], [1.789, 10.302, 10.635], [9.612, 7.793, 6.915], [8.996, 4.578, 7.791], [4.389, 8.449, 6.703], [5.712, 3.369, 8.002], [5.825, 9.32, 13.105], [4.273, 0.039, 23.217], [1.63, 7.101, 18.136], [5.745, 0.04, 21.832], [3.325, 0.039, 19.582], [2.98, 8.796, 23.589], [8.265, 7.038, 21.638], [4.426, 0.237, 17.579], [9.586, 8.549, 19.394], [0.604, 1.795, 18.306], [8.268, 3.539, 21.639], [1.973, 0.03, 18.1], [4.273, 3.539, 23.22], [6.857, 5.292, 22.124], [7.164, 8.817, 20.024], [0.616, 5.24, 18.209], [5.74, 7.04, 21.83], [0.174, 1.789, 23.64], [0.173, 8.79, 23.643], [5.819, 1.74, 18.358], [1.889, 3.58, 18.188], [8.475, 3.543, 19.473], [7.083, 1.799, 19.976], [4.331, 5.401, 19.379], [3.019, 0.04, 21.632], [5.421, 8.788, 23.645], [1.861, 8.863, 19.97], [9.525, 3.539, 23.22], [6.101, 8.874, 15.81], [1.606, 5.294, 22.118], [1.872, 1.769, 19.973], [1.73, 5.426, 16.326], [4.513, 3.272, 17.856], [1.61, 1.791, 22.117], [0.489, 7.043, 21.827], [6.862, 7.189, 18.07], [6.86, 1.789, 22.125], [4.438, 1.742, 19.848], [1.866, 5.323, 19.978], [5.764, 8.844, 17.808], [8.261, 6.977, 19.507], [5.745, 3.54, 21.833], [7.107, 5.191, 19.905], [1.609, 8.792, 22.116], [0.494, 0.041, 21.826], [0.171, 5.291, 23.643], [5.418, 5.291, 23.646], [9.619, 5.325, 19.618], [3.328, 3.599, 19.582], [9.523, 7.04, 23.22], [8.271, 0.033, 21.64], [4.66, 4.964, 15.725], [9.93, 0.092, 17.98], [7.182, 3.261, 17.796], [8.463, 10.466, 19.488], [3.017, 3.542, 21.636], [9.528, 0.037, 23.219], [8.231, 5.292, 23.594], [8.234, 1.792, 23.595], [0.676, 8.95, 18.218], [2.977, 5.296, 23.589], [2.047, 3.388, 14.149], [9.879, 3.476, 17.788], [6.858, 8.79, 22.123], [3.013, 7.049, 21.634], [0.492, 3.542, 21.828], [2.981, 1.793, 23.588], [4.27, 7.042, 23.218], [5.421, 1.789, 23.646], [3.221, 7.087, 19.447], [9.573, 1.813, 19.745], [8.231, 8.789, 23.596], [2.591, 7.219, 15.909], [7.008, 0.044, 18.04], [10.22, 0.748, 13.258], [0.751, 4.926, 13.439], [9.678, 4.884, 15.063], [8.484, 3.094, 15.772], [4.134, 7.374, 17.374], [9.303, 1.446, 14.911], [5.81, 5.253, 17.67], [7.474, 6.957, 12.894], [5.978, 5.104, 14.268], [9.237, 9.29, 12.952], [3.45, 6.795, 12.4], [4.427, 8.813, 19.492], [9.549, 6.461, 17.288], [4.904, 7.114, 14.086], [1.472, 8.876, 16.243], [1.53, 1.744, 16.419], [1.877, 0.709, 13.756], [2.95, 3.57, 16.186], [2.003, 6.725, 13.994], [2.732, 0.184, 16.035]]}, "structure_after_r2SCAN": {"cell_angstrom": [10.5, 10.5, 29.0], "elements": "O Si Si Si O O O Si O O O Si Si O Si O Si Si Si O Si O O Si O O O Si Si O O O O O Si O O Si O O Si O O O O Si O O Si O O O O Si O Si O O O Si Si O O Si O O O O O O O O Hf O O Hf O O O O Hf O O Hf Hf O Hf O O O Hf O Hf O O O O O Hf O Hf O O O Hf O O Hf O O Hf Hf O O Hf O O O O Hf Hf O O O O Hf O Hf O O Hf O O O Hf O O O Hf O Hf O O Hf O Gd Gd O Gd O O Gd O Zr O Gd O O O O O O Gd O Zr", "tags": "111000111110010001101110010110011100010110000011001010110000011100100001212122111212211222111112212121112212111121222211221111222212112222221121111111111111111111111", "positions_angstrom": [[3.652, 2.3, 12.11], [3.757, 3.844, 11.6], [6.543, 7.245, 9.364], [1.159, 3.825, 6.143], [6.919, 7.622, 6.158], [6.469, 1.469, 6.38], [10.089, 4.175, 10.088], [9.204, 3.411, 11.254], [6.811, 3.254, 14.357], [7.198, 10.397, 11.038], [9.439, 7.305, 14.628], [8.874, 3.632, 6.468], [10.361, 4.846, 8.643], [4.917, 4.722, 12.348], [3.841, 4.795, 5.946], [1.033, 4.197, 7.729], [7.846, 0.888, 7.057], [8.177, 0.84, 10.176], [3.252, 9.591, 10.319], [4.77, 3.497, 5.548], [8.293, 6.083, 11.545], [9.797, 0.566, 10.404], [7.415, 5.709, 15.591], [8.081, 8.376, 7.042], [1.217, 0.791, 8.379], [8.236, 4.538, 11.963], [1.856, 8.238, 7.56], [5.388, 8.51, 14.405], [0.562, 10.434, 9.58], [8.982, 2.022, 6.762], [10.392, 9.069, 9.012], [2.458, 4.805, 11.76], [9.829, 6.614, 11.977], [5.86, 8.101, 10.592], [2.26, 1.358, 7.277], [3.602, 4.779, 7.546], [3.718, 9.927, 8.77], [9.002, 6.065, 15.604], [2.317, 4.683, 5.354], [8.107, 2.375, 10.656], [2.993, 1.806, 13.522], [7.567, 8.204, 8.602], [1.594, 2.268, 6.128], [10.159, 4.002, 5.516], [4.715, 6.122, 5.625], [6.066, 3.047, 6.431], [3.99, 1.552, 14.803], [4.478, 10.226, 11.185], [0.318, 7.854, 8.036], [0.245, 6.421, 8.809], [3.031, 8.051, 10.611], [8.157, 9.908, 6.501], [3.848, 8.896, 14.854], [4.162, 3.597, 8.488], [10.218, 2.868, 12.352], [5.91, 9.523, 11.488], [7.372, 3.883, 5.906], [3.384, 2.216, 8.089], [7.768, 0.681, 8.643], [3.17, 9.232, 7.394], [5.41, 7.195, 6.635], [4.138, 3.869, 10.034], [7.518, 6.178, 10.129], [9.145, 7.735, 13.098], [5.585, 6.609, 8.15], [2.811, 0.039, 6.5], [1.789, 10.31, 10.635], [9.612, 7.793, 6.915], [8.996, 4.578, 7.791], [4.389, 8.449, 6.703], [5.712, 3.369, 8.002], [5.944, 9.326, 13.086], [4.38, -0.091, 22.924], [1.743, 6.941, 17.818], [5.852, -0.09, 21.539], [3.441, -0.093, 19.314], [3.088, 8.666, 23.296], [8.372, 6.908, 21.344], [4.551, 0.096, 17.389], [9.682, 8.427, 19.138], [0.72, 1.658, 18.043], [8.376, 3.409, 21.345], [2.079, -0.13, 17.855], [4.38, 3.409, 22.926], [6.964, 5.162, 21.83], [7.24, 8.718, 19.707], [0.705, 5.096, 17.948], [5.847, 6.91, 21.536], [0.281, 1.659, 23.347], [0.281, 8.66, 23.349], [5.93, 1.615, 18.123], [1.992, 3.472, 17.934], [8.586, 3.405, 19.212], [7.196, 1.676, 19.716], [4.41, 5.25, 19.178], [3.127, -0.09, 21.338], [5.528, 8.658, 23.352], [1.958, 8.695, 19.687], [9.632, 3.409, 22.927], [6.274, 8.707, 15.718], [1.714, 5.164, 21.824], [1.989, 1.64, 19.687], [1.726, 5.268, 15.957], [4.629, 3.138, 17.633], [1.717, 1.661, 21.823], [0.596, 6.913, 21.534], [6.995, 7.052, 17.858], [6.967, 1.659, 21.832], [4.549, 1.609, 19.604], [1.947, 5.215, 19.693], [5.944, 8.728, 17.714], [8.413, 6.827, 19.231], [5.852, 3.41, 21.539], [7.233, 5.057, 19.631], [1.716, 8.662, 21.822], [0.601, -0.089, 21.533], [0.279, 5.161, 23.349], [5.526, 5.161, 23.352], [9.737, 5.179, 19.358], [3.434, 3.453, 19.322], [9.63, 6.91, 22.926], [8.378, -0.097, 21.346], [4.697, 4.921, 15.502], [10.063, -0.044, 17.742], [7.291, 3.119, 17.567], [8.592, 10.348, 19.217], [3.125, 3.412, 21.342], [9.635, -0.093, 22.925], [8.338, 5.162, 23.3], [8.341, 1.662, 23.301], [0.774, 8.806, 17.964], [3.085, 5.166, 23.295], [2.13, 3.137, 13.941], [9.996, 3.341, 17.552], [6.966, 8.66, 21.829], [3.12, 6.919, 21.34], [0.6, 3.412, 21.534], [3.088, 1.663, 23.295], [4.377, 6.912, 22.924], [5.529, 1.659, 23.352], [3.314, 6.944, 19.184], [9.683, 1.68, 19.473], [8.338, 8.659, 23.302], [2.7, 7.092, 15.757], [7.141, -0.048, 17.791], [10.406, 0.667, 13.098], [0.917, 4.881, 13.493], [9.676, 4.742, 14.918], [8.568, 2.874, 15.566], [4.25, 7.194, 17.217], [9.452, 1.182, 14.815], [5.901, 5.154, 17.464], [7.632, 7.052, 12.697], [6.074, 4.977, 14.087], [9.469, 9.213, 12.743], [3.595, 6.734, 12.2], [4.519, 8.68, 19.28], [9.603, 6.358, 17.097], [5.152, 7.006, 13.836], [1.569, 8.744, 16.011], [1.653, 1.592, 16.198], [2.088, 0.462, 13.616], [3.083, 3.427, 15.957], [2.193, 6.715, 13.833], [2.854, 0.014, 15.827]]}, "run_times": ["melt and quench of 2 cells with the learned potential PET-MAD, 64 runs (165 atoms): 2,067 to 12,737 s each on 4 vCPUs (AMD EPYC, Intel Xeon).", "r²SCAN relaxation in VASP, 128 runs (165 atoms): 1,001 to 4,158 s each on 16 vCPUs (AMD EPYC, Intel Xeon).", "HSE06 single point in VASP, 4 runs (165 atoms): 1,374 to 1,859 s each on 16 vCPUs (AMD EPYC, Intel Xeon)."]}